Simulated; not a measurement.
{"material": "amorphous SiO₂/largely crystalline HfO₂ with an oxide layer of 75% Ti and 25% Nb", "family": "dipole layers between amorphous silica and largely crystalline hafnia", "design": {"dopant": "Ti", "codopant": "Nb", "share": 25}, "added_cations_1e14_per_cm2": {"Nb": 1.81, "Ti": 5.44}, "method": "Learned potentials made this structure. NEP89 quenched the two films, and PET-MAD relaxed them, and then, with every mass set to 25 u, melted the middle of the stack at 5000 K, held it at 3200 K for 4.5 ps, cooled it to 1400 K in 9 ps and then to 100 K, and relaxed it. r²SCAN at 500 eV (PAW, Γ point, dipole correction) then relaxed it for up to 12 steps, towards 0.12 eV/Å. Atoms tagged 0 stayed where the potentials put them, and those tagged 2 moved as one body. The undoped stacks' and crystalline oxides' values were calculated beforehand in the DFT code, with the same PAW files. A threshold shift is the vacuum step of a blank, which is the same stack with a layer of HfO₂, less this stack's.", "check_against_measurements": "This method missed its check: for six elements, differences between mean shifts were 0.32 V off, where 0.25 was allowed and predicting no change gives 0.44. That supports a large change's direction, and not its size. The other quantities are unchecked. No measured shift was compared for Nb. Measured with Ti alone, in other stacks: about +0.25 V for 1 nm of its oxide (Maeng et al., Applied Physics Letters 96, 082905, 2010).", "limits": "There is no silicon channel, gate metal or fixed charge, and the layer was put at the interface by hand. The potentials have no explicit long-range electrostatics. PET-MAD's energies favour large dipoles more than r²SCAN's do, so it probably exaggerates differences between layers. The slab's free faces can set its gap. The melt's height is fixed by an assumed volume for each oxide, which the added thickness mostly repeats.", "note": "This is one small glass. Its step scatters from glass to glass by 0.6 to 1.2 V, depending on the layer, so only the mean of many is a prediction. A state's shares are as the DFT code divides it among the atoms, and another division would give other shares.", "zero_of_the_shifts": "The blank only adds HfO₂ to HfO₂, which should shift nothing, yet its vacuum step lies 0.26 ± 0.05 V from that of the stack with no layer, for an unknown cause. So the zero of these shifts is unsure by about that much, and those from the blank were mostly more negative than the measured ones. This layer's mean shift is negative from the blank and positive from the stack with no layer, so the calculation doesn't show which way it moves a threshold.", "threshold_shift_of_all_cells_V": {"mean": -0.107, "standard_error": 0.066, "cells": 125, "mean_from_the_stack_with_no_layer": 0.155}, "r2SCAN": {"vacuum_step_hafnia_less_silica_eV": -1.626, "slab_gap_eV": 3.063, "highest_filled_state_shares": {"O": 0.95, "Si": 0.01, "Hf": 0.03, "Ti": 0.01, "Nb": 0.0}, "lowest_empty_state_shares": {"O": 0.22, "Si": 0.0, "Hf": 0.03, "Ti": 0.7, "Nb": 0.05}, "threshold_shift_V": -0.232, "largest_force_left_eV_per_angstrom": 0.082, "dopants": {"Nb": {"effective_coordination_number": 4.89, "oxygen_bond_angstrom": 1.924, "share_of_its_oxygens_on_Si": 0.2, "share_of_its_oxygens_on_Hf": 0.7}, "Ti": {"effective_coordination_number": 4.46, "oxygen_bond_angstrom": 1.877, "share_of_its_oxygens_on_Si": 0.24, "share_of_its_oxygens_on_Hf": 0.6}}, "Si_O_Si_bridges": 42, "oxygens_on_one_Si": 12, "O_O_bonds": 0}, "structure_from_the_learned_potentials": {"cell_angstrom": [10.5, 10.5, 29.0], "elements": "O O Si O Si O O O O O Si Si O O O O O O O Si O O Si O O O O O Si O O O O Si O Si O Si O O Si O O O Si O O O Si O Si Si Si Si Si O O O O O O O O O Si Si Si Si O Si O Si Hf O O O Hf Hf O O O O O O Hf Hf O O O O O O O O O O O O O O O Hf Hf O O Hf Hf O O Hf Hf O O O Hf O O Hf Hf Hf O Hf O O O O O Hf O O Hf Hf O Hf O O O O Hf Hf O O Hf Hf O O O O Ti Nb O Ti O O O Ti Ti Ti O Nb O O O O Ti O O O O", "tags": "0001001101111000001110110011010100000101011001001011111111001111100000001122122121212221211112212222221121111222212211221121211222112111121211121111111111111111111111111", "positions_angstrom": [[3.497, 2.172, 6.281], [4.709, 10.22, 8.608], [0.591, 2.062, 8.643], [7.472, 2.589, 9.468], [2.102, 1.363, 6.291], [1.678, 7.81, 5.184], [0.781, 2.232, 10.274], [2.696, 3.711, 11.35], [9.574, 1.588, 8.3], [8.678, 0.353, 10.438], [6.61, 3.936, 9.758], [6.513, 4.822, 12.568], [5.1, 3.644, 10.286], [1.025, 2.388, 5.626], [9.637, 4.157, 6.374], [4.038, 8.484, 5.836], [7.383, 0.137, 8.25], [5.687, 0.768, 6.441], [5.153, 8.237, 10.407], [4.08, 4.478, 11.217], [9.746, 6.365, 10.556], [10.448, 8.305, 8.916], [4.689, 0.996, 9.648], [7.195, 4.718, 11.073], [1.365, 6.654, 7.564], [8.922, 6.267, 7.995], [8.138, 8.256, 9.794], [2.4, 7.92, 9.828], [2.509, 8.99, 5.942], [7.154, 9.19, 11.955], [2.26, 10.498, 5.416], [3.501, 1.048, 10.782], [4.19, 7.248, 8.212], [8.236, 1.189, 9.118], [9.948, 6.637, 5.649], [6.011, 10.142, 7.583], [7.526, 5.428, 5.954], [3.942, 7.358, 9.801], [5.747, 3.474, 6.356], [5.903, 0.437, 10.611], [4.978, 2.168, 6.896], [6.649, 6.296, 13.173], [0.264, 4.331, 11.972], [4.911, 2.234, 8.539], [9.001, 5.64, 6.503], [6.572, 7.972, 18.033], [5.216, 6.1, 6.316], [1.629, 1.094, 7.84], [1.224, 3.089, 11.611], [0.963, 3.523, 8.003], [5.696, 9.453, 11.335], [9.282, 7.217, 9.275], [4.465, 0.476, 14.969], [3.426, 0.324, 12.292], [8.452, 9.341, 10.979], [3.895, 5.942, 10.56], [4.514, 9.617, 12.398], [1.979, 10.125, 12.371], [6.573, 4.87, 8.409], [2.074, 9.091, 7.494], [0.181, 9.591, 14.641], [3.865, 1.2, 13.601], [10.168, 3.446, 14.679], [2.84, 0.329, 18.309], [1.133, 2.684, 14.581], [6.244, 4.941, 6.802], [4.938, 7.596, 6.844], [1.471, 7.997, 8.489], [6.199, 8.6, 7.116], [1.042, 6.544, 5.965], [1.518, 5.007, 5.681], [0.704, 3.779, 6.401], [10.053, 9.145, 19.638], [4.786, 7.891, 20.061], [6.402, 6.598, 22.001], [9.902, 4.075, 21.811], [8.056, 6.529, 18.635], [8.151, 5.482, 22.293], [8.147, 9.362, 23.747], [1.233, 2.722, 19.656], [6.401, 4.073, 21.81], [8.025, 5.235, 20.206], [2.901, 6.597, 22.003], [9.732, 8.998, 11.893], [4.65, 5.483, 22.293], [1.15, 0.235, 22.279], [8.154, 6.923, 23.813], [9.855, 2.307, 18.081], [9.9, 1.354, 21.993], [7.957, 2.396, 16.139], [9.739, 7.718, 17.992], [4.493, 2.77, 19.79], [4.629, 5.263, 20.211], [4.648, 9.362, 23.751], [4.651, 6.922, 23.816], [1.147, 10.341, 20.231], [6.398, 9.326, 21.798], [4.649, 4.109, 23.762], [9.901, 6.6, 21.991], [4.649, 1.667, 23.808], [9.901, 9.329, 21.796], [6.402, 8.072, 23.384], [7.993, 1.459, 18.1], [4.717, 10.478, 20.066], [2.901, 9.323, 21.797], [4.615, 1.405, 18.219], [9.892, 3.708, 19.691], [0.242, 10.155, 17.865], [9.703, 5.256, 18.378], [1.15, 5.483, 22.292], [9.901, 8.07, 23.378], [1.152, 4.109, 23.764], [1.15, 1.666, 23.81], [9.148, 6.145, 13.614], [2.901, 8.072, 23.384], [2.9, 1.35, 21.992], [8.244, 0.003, 19.808], [6.32, 3.89, 19.694], [9.901, 2.816, 23.391], [6.4, 2.815, 23.39], [1.076, 5.258, 20.041], [1.247, 1.552, 17.831], [8.149, 4.108, 23.766], [8.535, 8.192, 15.566], [2.899, 4.073, 21.808], [8.089, 2.737, 19.815], [7.26, 3.717, 13.542], [4.649, 0.234, 22.278], [1.146, 6.922, 23.814], [6.4, 1.35, 21.995], [6.83, 9.284, 16.283], [2.866, 4.021, 19.654], [8.15, 1.667, 23.812], [2.922, 9.276, 19.641], [2.288, 3.778, 14.884], [3.043, 5.695, 18.383], [6.309, 2.608, 18.093], [1.149, 9.361, 23.75], [3.187, 7.916, 16.051], [8.15, 0.236, 22.278], [1.264, 7.986, 16.459], [6.025, 0.002, 14.969], [6.472, 9.236, 19.668], [2.9, 2.816, 23.388], [4.909, 4.54, 12.605], [8.206, 7.969, 20.018], [2.856, 3.108, 17.711], [3.713, 6.02, 15.797], [0.818, 6.334, 18.372], [8.378, 3.748, 15.069], [1.234, 2.198, 13.004], [0.69, 9.016, 12.939], [6.084, 7.649, 15.383], [7.85, 5.364, 15.924], [8.544, 10.298, 16.839], [7.529, 6.764, 14.696], [4.719, 6.624, 18.775], [2.708, 4.649, 16.425], [4.328, 1.445, 16.243], [10.128, 9.073, 16.333], [1.15, 1.635, 15.823], [1.122, 7.28, 12.885], [6.214, 0.029, 17.965], [1.119, 5.36, 16.825], [10.3, 6.056, 12.277], [1.309, 7.906, 19.454], [6.233, 5.493, 18.364], [3.593, 9.595, 15.169], [3.746, 8.197, 17.897]]}, "structure_after_r2SCAN": {"cell_angstrom": [10.5, 10.5, 29.0], "elements": "O O Si O Si O O O O O Si Si O O O O O O O Si O O Si O O O O O Si O O O O Si O Si O Si O O Si O O O Si O O O Si O Si Si Si Si Si O O O O O O O O O Si Si Si Si O Si O Si Hf O O O Hf Hf O O O O O O Hf Hf O O O O O O O O O O O O O O O Hf Hf O O Hf Hf O O Hf Hf O O O Hf O O Hf Hf Hf O Hf O O O O O Hf O O Hf Hf O Hf O O O O Hf Hf O O Hf Hf O O O O Ti Nb O Ti O O O Ti Ti Ti O Nb O O O O Ti O O O O", "tags": "0001001101111000001110110011010100000101011001001011111111001111100000001122122121212221211112212222221121111222212211221121211222112111121211121111111111111111111111111", "positions_angstrom": [[3.497, 2.172, 6.281], [4.709, 10.22, 8.608], [0.591, 2.062, 8.643], [7.486, 2.592, 9.477], [2.102, 1.363, 6.291], [1.678, 7.81, 5.184], [0.771, 2.26, 10.257], [2.747, 3.681, 11.35], [9.574, 1.588, 8.3], [8.649, 0.35, 10.448], [6.627, 3.941, 9.755], [6.538, 5.034, 12.483], [5.144, 3.608, 10.328], [1.025, 2.388, 5.626], [9.637, 4.157, 6.374], [4.038, 8.484, 5.836], [7.383, 0.137, 8.25], [5.687, 0.768, 6.441], [5.114, 8.234, 10.432], [4.11, 4.482, 11.21], [9.694, 6.408, 10.548], [10.448, 8.305, 8.916], [4.679, 1.008, 9.608], [7.216, 4.802, 11.009], [1.365, 6.654, 7.564], [8.922, 6.267, 7.995], [8.089, 8.276, 9.755], [2.388, 7.907, 9.832], [2.509, 8.99, 5.942], [7.075, 9.221, 11.953], [2.26, 10.498, 5.416], [3.42, 1.086, 10.615], [4.19, 7.248, 8.212], [8.236, 1.189, 9.118], [9.948, 6.637, 5.649], [6.011, 10.142, 7.583], [7.526, 5.428, 5.954], [3.928, 7.347, 9.793], [5.747, 3.474, 6.356], [5.852, 0.468, 10.622], [4.978, 2.168, 6.896], [6.66, 6.573, 12.916], [0.361, 4.465, 11.852], [4.911, 2.234, 8.539], [9.001, 5.64, 6.503], [6.509, 8.375, 17.659], [5.216, 6.1, 6.316], [1.629, 1.094, 7.84], [1.235, 3.149, 11.548], [0.963, 3.523, 8.003], [5.614, 9.485, 11.335], [9.252, 7.247, 9.252], [4.374, 0.831, 14.708], [3.33, 0.418, 12.118], [8.366, 9.341, 10.964], [3.884, 5.906, 10.489], [4.383, 9.687, 12.336], [1.882, 10.226, 12.123], [6.573, 4.87, 8.409], [2.074, 9.091, 7.494], [0.322, 9.82, 14.418], [3.757, 1.44, 13.306], [10.248, 3.791, 14.521], [2.847, 0.643, 17.948], [1.118, 2.898, 14.44], [6.244, 4.941, 6.802], [4.938, 7.596, 6.844], [1.471, 7.997, 8.489], [6.199, 8.6, 7.116], [1.042, 6.544, 5.965], [1.518, 5.007, 5.681], [0.704, 3.779, 6.401], [9.99, 9.52, 19.296], [4.737, 8.322, 19.698], [6.367, 7.05, 21.617], [9.867, 4.527, 21.427], [7.986, 6.886, 18.176], [8.116, 5.934, 21.909], [8.112, 9.813, 23.363], [1.226, 3.164, 19.396], [6.366, 4.525, 21.425], [7.994, 5.669, 19.798], [2.866, 7.049, 21.619], [9.616, 8.922, 11.888], [4.616, 5.935, 21.909], [1.115, 0.687, 21.895], [8.119, 7.374, 23.429], [9.855, 2.627, 17.895], [9.865, 1.806, 21.609], [8.086, 3.09, 16.051], [9.631, 8.114, 17.564], [4.464, 3.2, 19.491], [4.592, 5.707, 19.848], [4.614, 9.814, 23.367], [4.616, 7.374, 23.432], [1.098, 10.808, 19.817], [6.363, 9.778, 21.414], [4.614, 4.56, 23.378], [9.866, 7.052, 21.607], [4.614, 2.119, 23.424], [9.866, 9.78, 21.412], [6.367, 8.524, 23.0], [7.958, 1.895, 17.792], [4.688, 10.905, 19.7], [2.866, 9.775, 21.413], [4.563, 1.828, 17.914], [9.872, 4.144, 19.338], [0.181, 10.494, 17.537], [9.68, 5.657, 17.964], [1.115, 5.935, 21.908], [9.866, 8.522, 22.994], [1.117, 4.561, 23.38], [1.115, 2.118, 23.426], [9.127, 6.118, 13.585], [2.866, 8.524, 23.0], [2.865, 1.801, 21.608], [8.2, 0.42, 19.482], [6.274, 4.301, 19.335], [9.866, 3.268, 23.007], [6.366, 3.267, 23.005], [1.043, 5.698, 19.643], [1.229, 1.868, 17.695], [8.114, 4.56, 23.382], [8.453, 8.675, 15.101], [2.864, 4.525, 21.424], [8.038, 3.184, 19.473], [7.309, 4.045, 13.539], [4.614, 0.685, 21.893], [1.111, 7.373, 23.429], [6.365, 1.802, 21.611], [6.775, 9.721, 15.958], [2.834, 4.456, 19.301], [8.115, 2.118, 23.428], [2.891, 9.634, 19.272], [2.346, 3.952, 14.6], [3.038, 6.079, 17.986], [6.247, 2.999, 17.77], [1.114, 9.813, 23.366], [3.101, 8.222, 15.713], [8.116, 0.688, 21.894], [1.191, 8.178, 16.267], [5.934, 0.366, 14.63], [6.442, 9.639, 19.301], [2.866, 3.267, 23.003], [4.95, 4.686, 12.575], [8.167, 8.367, 19.59], [2.864, 3.426, 17.443], [3.659, 6.345, 15.406], [0.78, 6.743, 17.883], [8.535, 4.394, 14.915], [1.126, 2.266, 12.922], [0.67, 9.09, 12.765], [5.962, 8.051, 15.084], [7.86, 6.007, 15.847], [8.507, 10.724, 16.469], [7.407, 7.211, 14.458], [4.682, 7.029, 18.411], [2.747, 4.924, 16.068], [4.302, 1.856, 15.928], [10.054, 9.434, 16.06], [1.118, 1.887, 15.689], [1.129, 7.357, 12.837], [6.192, 0.437, 17.618], [1.128, 5.573, 16.468], [10.31, 6.133, 12.235], [1.232, 8.318, 19.073], [6.154, 5.872, 17.975], [3.494, 9.97, 14.976], [3.686, 8.546, 17.535]]}, "run_times": ["melt and quench of 2 cells with the learned potential PET-MAD, 64 runs (169 atoms): 2,472 to 5,498 s each on 4 vCPUs (AMD EPYC, Intel Xeon).", "r²SCAN relaxation, 127 runs (169 atoms): 113 to 826 s each on 16 vCPUs (AMD EPYC, Intel Xeon).", "HSE06 single point, 4 runs (169 atoms): 507 to 950 s each on 16 vCPUs (AMD EPYC, Intel Xeon)."]}